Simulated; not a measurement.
{"formula": "Mg6HfO8", "space_group": "Fm-3m", "property": "relaxed structure and formation energy", "method": {"name": "r²SCAN", "program": "dft", "known_error": "On oxides and halides in our tests, it missed measured formation enthalpies by 0.07 eV per atom and volumes by 1% on average. Its competing phases and elements may have used any of our builds. Put on one zero, their energies agreed within 0.13 meV per atom in nine of ten, but about one magnetic run in fifty ended in another state."}, "notes": ["A learned potential took the relaxation's first steps, and DFT finished it. No distortion of lower symmetry was looked for, except any that an order of spins or orbitals brings, so the crystal may be unstable against one.", "The values with spin–orbit coupling rest on a further run, with no atom moved. All the others leave it out.", "The hull is built from a list of measured and predicted phases of these elements, in the same method. Most of those were relaxed by a learned potential and then loosely by DFT, which in a few left the potential's cell as it was.", "In our tests the cohesive energies of 22 transition metals missed by 0.4 eV per atom on average, and a compound carries its elements' errors in proportion.", "A label such as O1 counts that element's sites, in the structure's order.", "The formation energy is relative to hcp Mg, hcp Hf and O₂ molecules.", "Our list of phases has no other structure of this formula, so none was compared.", "The gap in r²SCAN is typically 20 to 30% too narrow, by our tests."], "structure": {"cell": {"a": 8.563}, "sites": [["Mg", "24d", 0, 0.25, 0.25], ["Hf", "4a", 0, 0, 0], ["O", "8c", 0.25, 0.25, 0.25], ["O", "24e", 0.2393, 0, 0]], "relaxed_in": "r²SCAN", "before_relaxation": {"source": "a guess, made by putting other elements into a structure that a learned potential had relaxed, and scaling its cell", "space_group": "Fm-3m", "cell": {"a": 8.867}, "sites": [["Mg", "24d", 0, 0.25, 0.25], ["Hf", "4a", 0, 0, 0], ["O", "8c", 0.25, 0.25, 0.25], ["O", "24e", 0.2315, 0, 0]]}}, "values": {"formation_energy_eV_per_atom": -3.019, "energy_above_hull_meV_per_atom": 120, "cohesive_energy_eV_per_atom": 5.64, "band_gap_eV": 5.29, "gap_is_direct": false, "least_direct_gap_eV": 5.35, "density_g_per_cm3": 4.78, "volume_Å3_per_atom": 10.46, "magnetic_order": "none", "formation_energy_with_spin_orbit_eV_per_atom": -3.019, "band_gap_with_spin_orbit_eV": 5.25, "least_direct_gap_with_spin_orbit_eV": 5.29, "dimensions_of_bonding": 3, "is_polar": false, "nearest_neighbours_Å": {"Hf–O": 2.05, "Mg–O": 2.14}, "neighbours": {"Mg": "6 O at 2.14 Å [MgO₆ octahedron, angles 85 to 95°]", "Hf": "6 O at 2.05 Å [HfO₆ octahedron]", "O1": "6 Mg at 2.14 Å", "O2": "1 Hf at 2.05 Å and 4 Mg at 2.14 Å"}, "shortest_distances_of_other_pairs_Å": {"Mg–Mg": 3.03, "Mg–Hf": 3.03}, "lowest_mixture_of_other_formulas": [{"formula": "MgO", "space_group": "Fm-3m", "share_of_atoms": 0.8, "formation_energy_eV_per_atom": -2.973, "structure_is_from": "the Materials Project"}, {"formula": "HfO2", "space_group": "P2_1/c", "share_of_atoms": 0.2, "formation_energy_eV_per_atom": -3.802, "structure_is_from": "the Materials Project"}], "energy_above_that_mixture_meV_per_atom": 120}, "notes_on_the_results": {"notes": ["Through its 6 O, Mg shares edges with 8 Mg and 2 Hf, and corners with 6 Mg (Mg–O–Mg 175 to 180°). Through its 6 O, Hf shares edges with 12 Mg.", "The relaxed crystal is itself among the listed phases, one built by analogy.", "No moments survive from a start with parallel spins.", "The band gap is indirect, from a point near k = (0.33, 0.33, 0) to Γ. The least direct gap lies at Γ. Here k is in the reciprocal axes of the conventional cell."]}, "run_times": {"relaxation_and_ground_state": ["The learned potential PET-MAD, first guess at the structure, which DFT may not use (15 atoms): 13 s on 4 vCPUs (AMD EPYC).", "r²SCAN single point, 3 runs (15 atoms): from 6 s (4×4×4 k-mesh) to 8 s (4×4×4 k-mesh, spin-polarised) on 4 vCPUs (AMD EPYC), summing to 21 s.", "r²SCAN relaxation (15 atoms, 4×4×4 k-mesh, 3 steps): 7 s on 4 vCPUs (AMD EPYC).", "r²SCAN single point with band energies, 2 runs (15 atoms, 4×4×4 k-mesh): 6 s (bands at 9 k-points) and 10 s (bands at 33 k-points) on 4 vCPUs (AMD EPYC).", "r²SCAN+SOC single point with band energies (15 atoms, 4×4×4 k-mesh, bands at 8 k-points): 14 s on 4 vCPUs (AMD EPYC).", "Together these used 4.7 vCPU-minutes."]}}